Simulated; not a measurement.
{"material": "amorphous Mg₀.₇Be₀.₃O₁ on 4H-SiC", "family": "amorphous insulators on GaN and silicon carbide", "design": {"channel": "4H-SiC", "host": "Mg", "guest": "Be", "share": 0.3, "nitrogen": 0}, "what": "one periodic stack of amorphous Mg₀.₇Be₀.₃O₁ and 4H-SiC(0001), with two interfaces", "formula": "Be19Mg45C120H24O76Si120", "method": "Quenched from the melt with the learned potential PET-MAD, and partly relaxed in r²SCAN with the channel's inner planes held. The barriers use this stack's line-up, HSE06 edges for the channel, and dielectric-dependent PBE0 edges for the vibrating glass. The channel is two mirrored halves, whose backs are capped with hydrogen and face each other across a gap.", "check_against_measurements": {"summary": "Barriers for holes were compared with 18 photoemission values from three groups, mostly of simple oxides on GaN. A change of insulator within one group's values was 0.63 eV off, against 1.03 eV for predicting no change, but among the metal oxides alone it was hardly better than predicting no change. Barriers for electrons failed the same check (1.6 eV off, no better than no change), and oxynitrides, the interface's own dipole and the other properties are unchecked.", "properties": {"barrier for holes": {"bar": "missed, with an error in a change of 0.63 eV, where 0.5 was allowed and predicting no change gives 1.03", "least_change_taken_as_resolved": "0.65 eV"}}, "failed": {"barrier for electrons": "an error in a change of 1.63 eV, against a bar of 0.50 and 1.60 for predicting no change"}}, "known_limit": "Against 12 measured cases on GaN and SiC, ten of this method's conduction edges were within about 0.8 eV, as often high as low. MgO's was about 3 eV too low, and that of an oxide of Al and Ti 1.5 eV too high. So a change in the barrier for electrons between insulators was no better than predicting none.", "caveats": ["By our own rule, a cell is partly crystallised if its cations' strongest Bragg peak is over half a perfect crystal's. Glassy ones have 0.15 to 0.4 of it, and some lie between.", "The hybrid's gaps of these glasses can miss those of real films by about 2 eV either way. Silica's is 9.9 eV against a measured 8.9 (Afanas'ev and Stesmans, 2000), and MgO's barriers on GaN are 2.3 eV for holes and 0.1 for electrons, against a measured 1.2 and 2.8 (Supardan and colleagues, 2019)."], "why_null": "On GaN, this method put the conduction edge about 3 eV too low for MgO, and 1.5 eV too high for an oxide of Al and Ti, so it gives no barrier for electrons for insulators like those.", "quench_ps": 13.8, "partly_crystallised": false, "strongest_bragg_peak_of_the_cations": 0.248, "barriers_ev": {"electrons": null, "holes": 2.801}, "r2scan_gap_at_one_k_point_ev": 3.013, "largest_force_left_ev_angstrom": 0.119, "structure_from_learned_potential": {"lattice_angstrom": [[9.228, 5.328, 0.0], [-9.228, 5.328, 0.0], [0.0, 0.0, 44.889]], "sites_fractional": [["Si", 0.0011, 0.5045, 0.6114], ["Si", 0.1648, 0.8348, 0.6111], ["Si", 0.9981, 0.0057, 0.6097], ["Si", 0.1643, 0.3405, 0.6105], ["Si", 0.3281, 0.6647, 0.6119], ["Si", 0.3364, 0.171, 0.6096], ["Si", 0.4989, 0.5018, 0.6112], ["Si", 0.6614, 0.833, 0.6102], ["Si", 0.4987, 0.0013, 0.6112], ["Si", 0.6671, 0.3358, 0.6108], ["Si", 0.8312, 0.6703, 0.6109], ["Si", 0.8308, 0.1699, 0.6107], ["C", 0.1658, 0.6696, 0.5969], ["C", 0.3319, 0.0012, 0.597], ["C", 0.1672, 0.1721, 0.5972], ["C", 0.3326, 0.5025, 0.5968], ["C", 0.495, 0.8328, 0.5972], ["C", 0.5014, 0.3366, 0.5963], ["C", 0.6649, 0.6685, 0.5965], ["C", 0.8299, 0.0013, 0.5965], ["C", 0.664, 0.1679, 0.5966], ["C", 0.834, 0.5036, 0.5974], ["C", 0.9995, 0.8375, 0.5971], ["C", 0.9976, 0.3368, 0.5966], ["Si", 0.1666, 0.6671, 0.5547], ["Si", 0.3332, 0.9999, 0.5546], ["Si", 0.1669, 0.1679, 0.5545], ["Si", 0.3333, 0.5007, 0.5546], ["Si", 0.4987, 0.8329, 0.5547], ["Si", 0.5005, 0.3341, 0.5544], ["Si", 0.6662, 0.6668, 0.5545], ["Si", 0.8325, 0.0, 0.5544], ["Si", 0.666, 0.1668, 0.5545], ["Si", 0.8336, 0.5005, 0.5548], ["Si", 0.9999, 0.8338, 0.5546], ["Si", 0.9995, 0.3341, 0.5545], ["C", 0.1667, 0.5, 0.5405], ["C", 0.3333, 0.8333, 0.5405], ["C", 0.1667, 1.0, 0.5405], ["C", 0.3333, 0.3333, 0.5405], ["C", 0.5, 0.6667, 0.5405], ["C", 0.5, 0.1667, 0.5405], ["C", 0.6667, 0.5, 0.5405], ["C", 0.8333, 0.8333, 0.5405], ["C", 0.6667, 1.0, 0.5405], ["C", 0.8333, 0.3333, 0.5405], ["C", 0.0, 0.6667, 0.5405], ["C", 0.0, 0.1667, 0.5405], ["Si", 0.1667, 0.5, 0.4983], ["Si", 0.3333, 0.8333, 0.4983], ["Si", 0.1667, 1.0, 0.4983], ["Si", 0.3333, 0.3333, 0.4983], ["Si", 0.5, 0.6667, 0.4983], ["Si", 0.5, 0.1667, 0.4983], ["Si", 0.6667, 0.5, 0.4983], ["Si", 0.8333, 0.8333, 0.4983], ["Si", 0.6667, 1.0, 0.4983], ["Si", 0.8333, 0.3333, 0.4983], ["Si", 0.0, 0.6667, 0.4983], ["Si", 0.0, 0.1667, 0.4983], ["C", 0.1667, 0.6667, 0.4843], ["C", 0.3333, 0.0, 0.4843], ["C", 0.1667, 0.1667, 0.4843], ["C", 0.3333, 0.5, 0.4843], ["C", 0.5, 0.8333, 0.4843], ["C", 0.5, 0.3333, 0.4843], ["C", 0.6667, 0.6667, 0.4843], ["C", 0.8333, 0.0, 0.4843], ["C", 0.6667, 0.1667, 0.4843], ["C", 0.8333, 0.5, 0.4843], ["C", 0.0, 0.8333, 0.4843], ["C", 0.0, 0.3333, 0.4843], ["Si", 0.1667, 0.6667, 0.4422], ["Si", 0.3333, 0.0, 0.4422], ["Si", 0.1667, 0.1667, 0.4422], ["Si", 0.3333, 0.5, 0.4422], ["Si", 0.5, 0.8333, 0.4422], ["Si", 0.5, 0.3333, 0.4422], ["Si", 0.6667, 0.6667, 0.4422], ["Si", 0.8333, 0.0, 0.4422], ["Si", 0.6667, 0.1667, 0.4422], ["Si", 0.8333, 0.5, 0.4422], ["Si", 0.0, 0.8333, 0.4422], ["Si", 0.0, 0.3333, 0.4422], ["C", 1.0, 0.5, 0.4283], ["C", 0.1667, 0.8333, 0.4283], ["C", 0.0, 0.0, 0.4283], ["C", 0.1667, 0.3333, 0.4283], ["C", 0.3333, 0.6667, 0.4283], ["C", 0.3333, 0.1667, 0.4283], ["C", 0.5, 0.5, 0.4283], ["C", 0.6667, 0.8333, 0.4283], ["C", 0.5, 1.0, 0.4283], ["C", 0.6667, 0.3333, 0.4283], ["C", 0.8333, 0.6667, 0.4283], ["C", 0.8333, 0.1667, 0.4283], ["Si", 1.0, 0.5, 0.3861], ["Si", 0.1667, 0.8333, 0.3861], ["Si", 0.0, 0.0, 0.3861], ["Si", 0.1667, 0.3333, 0.3861], ["Si", 0.3333, 0.6667, 0.3861], ["Si", 0.3333, 0.1667, 0.3861], ["Si", 0.5, 0.5, 0.3861], ["Si", 0.6667, 0.8333, 0.3861], ["Si", 0.5, 1.0, 0.3861], ["Si", 0.6667, 0.3333, 0.3861], ["Si", 0.8333, 0.6667, 0.3861], ["Si", 0.8333, 0.1667, 0.3861], ["C", 0.1667, 0.6667, 0.3721], ["C", 0.3333, 0.0, 0.3721], ["C", 0.1667, 0.1667, 0.3721], ["C", 0.3333, 0.5, 0.3721], ["C", 0.5, 0.8333, 0.3721], ["C", 0.5, 0.3333, 0.3721], ["C", 0.6667, 0.6667, 0.3721], ["C", 0.8333, 0.0, 0.3721], ["C", 0.6667, 0.1667, 0.3721], ["C", 0.8333, 0.5, 0.3721], ["C", 0.0, 0.8333, 0.3721], ["C", 0.0, 0.3333, 0.3721], ["H", 0.1667, 0.6667, 0.3482], ["H", 0.3333, 0.0, 0.3482], ["H", 0.1667, 0.1667, 0.3482], ["H", 0.3333, 0.5, 0.3482], ["H", 0.5, 0.8333, 0.3482], ["H", 0.5, 0.3333, 0.3482], ["H", 0.6667, 0.6667, 0.3482], ["H", 0.8333, 0.0, 0.3482], ["H", 0.6667, 0.1667, 0.3482], ["H", 0.8333, 0.5, 0.3482], ["H", 0.0, 0.8333, 0.3482], ["H", 0.0, 0.3333, 0.3482], ["Si", 0.0027, 0.5011, 0.9989], ["Si", 0.1729, 0.8373, 0.9996], ["Si", 0.004, 0.0012, 0.0005], ["Si", 0.1692, 0.3341, 0.0016], ["Si", 0.3352, 0.6601, 0.9977], ["Si", 0.3378, 0.1701, 0.9996], ["Si", 0.5036, 0.5026, 0.0019], ["Si", 0.6702, 0.8329, 0.999], ["Si", 0.5052, 0.0014, 0.9977], ["Si", 0.671, 0.3368, 0.0003], ["Si", 0.839, 0.6691, 0.001], ["Si", 0.8341, 0.1669, 0.0001], ["C", 0.1709, 0.6672, 0.0124], ["C", 0.3396, 0.0032, 0.013], ["C", 0.1703, 0.168, 0.0143], ["C", 0.3356, 0.4998, 0.0149], ["C", 0.5006, 0.8318, 0.0117], ["C", 0.5033, 0.3353, 0.0142], ["C", 0.6705, 0.6683, 0.0144], ["C", 0.8353, 0.0007, 0.0137], ["C", 0.6682, 0.167, 0.0136], ["C", 0.8383, 0.5014, 0.0141], ["C", 0.0058, 0.8358, 0.0145], ["C", 0.0014, 0.3342, 0.0136], ["Si", 0.1675, 0.6667, 0.0554], ["Si", 0.3347, 0.0006, 0.0556], ["Si", 0.1674, 0.1668, 0.0563], ["Si", 0.3337, 0.5004, 0.0566], ["Si", 0.4997, 0.833, 0.0551], ["Si", 0.5004, 0.3334, 0.0563], ["Si", 0.6673, 0.6672, 0.0563], ["Si", 0.8334, 0.9999, 0.0559], ["Si", 0.6664, 0.1662, 0.0559], ["Si", 0.8345, 0.5002, 0.0561], ["Si", 0.0012, 0.8338, 0.0563], ["Si", 0.9999, 0.3335, 0.0561], ["C", 0.1667, 0.5, 0.07], ["C", 0.3333, 0.8333, 0.07], ["C", 0.1667, 1.0, 0.07], ["C", 0.3333, 0.3333, 0.07], ["C", 0.5, 0.6667, 0.07], ["C", 0.5, 0.1667, 0.07], ["C", 0.6667, 0.5, 0.07], ["C", 0.8333, 0.8333, 0.07], ["C", 0.6667, 1.0, 0.07], ["C", 0.8333, 0.3333, 0.07], ["C", 0.0, 0.6667, 0.07], ["C", 0.0, 0.1667, 0.07], ["Si", 0.1667, 0.5, 0.1122], ["Si", 0.3333, 0.8333, 0.1122], ["Si", 0.1667, 1.0, 0.1122], ["Si", 0.3333, 0.3333, 0.1122], ["Si", 0.5, 0.6667, 0.1122], ["Si", 0.5, 0.1667, 0.1122], ["Si", 0.6667, 0.5, 0.1122], ["Si", 0.8333, 0.8333, 0.1122], ["Si", 0.6667, 1.0, 0.1122], ["Si", 0.8333, 0.3333, 0.1122], ["Si", 0.0, 0.6667, 0.1122], ["Si", 0.0, 0.1667, 0.1122], ["C", 0.1667, 0.6667, 0.1262], ["C", 0.3333, 0.0, 0.1262], ["C", 0.1667, 0.1667, 0.1262], ["C", 0.3333, 0.5, 0.1262], ["C", 0.5, 0.8333, 0.1262], ["C", 0.5, 0.3333, 0.1262], ["C", 0.6667, 0.6667, 0.1262], ["C", 0.8333, 0.0, 0.1262], ["C", 0.6667, 0.1667, 0.1262], ["C", 0.8333, 0.5, 0.1262], ["C", 0.0, 0.8333, 0.1262], ["C", 0.0, 0.3333, 0.1262], ["Si", 0.1667, 0.6667, 0.1683], ["Si", 0.3333, 0.0, 0.1683], ["Si", 0.1667, 0.1667, 0.1683], ["Si", 0.3333, 0.5, 0.1683], ["Si", 0.5, 0.8333, 0.1683], ["Si", 0.5, 0.3333, 0.1683], ["Si", 0.6667, 0.6667, 0.1683], ["Si", 0.8333, 0.0, 0.1683], ["Si", 0.6667, 0.1667, 0.1683], ["Si", 0.8333, 0.5, 0.1683], ["Si", 0.0, 0.8333, 0.1683], ["Si", 0.0, 0.3333, 0.1683], ["C", 1.0, 0.5, 0.1822], ["C", 0.1667, 0.8333, 0.1822], ["C", 0.0, 0.0, 0.1822], ["C", 0.1667, 0.3333, 0.1822], ["C", 0.3333, 0.6667, 0.1822], ["C", 0.3333, 0.1667, 0.1822], ["C", 0.5, 0.5, 0.1822], ["C", 0.6667, 0.8333, 0.1822], ["C", 0.5, 1.0, 0.1822], ["C", 0.6667, 0.3333, 0.1822], ["C", 0.8333, 0.6667, 0.1822], ["C", 0.8333, 0.1667, 0.1822], ["Si", 1.0, 0.5, 0.2244], ["Si", 0.1667, 0.8333, 0.2244], ["Si", 0.0, 0.0, 0.2244], ["Si", 0.1667, 0.3333, 0.2244], ["Si", 0.3333, 0.6667, 0.2244], ["Si", 0.3333, 0.1667, 0.2244], ["Si", 0.5, 0.5, 0.2244], ["Si", 0.6667, 0.8333, 0.2244], ["Si", 0.5, 1.0, 0.2244], ["Si", 0.6667, 0.3333, 0.2244], ["Si", 0.8333, 0.6667, 0.2244], ["Si", 0.8333, 0.1667, 0.2244], ["C", 0.1667, 0.6667, 0.2384], ["C", 0.3333, 0.0, 0.2384], ["C", 0.1667, 0.1667, 0.2384], ["C", 0.3333, 0.5, 0.2384], ["C", 0.5, 0.8333, 0.2384], ["C", 0.5, 0.3333, 0.2384], ["C", 0.6667, 0.6667, 0.2384], ["C", 0.8333, 0.0, 0.2384], ["C", 0.6667, 0.1667, 0.2384], ["C", 0.8333, 0.5, 0.2384], ["C", 0.0, 0.8333, 0.2384], ["C", 0.0, 0.3333, 0.2384], ["H", 0.1667, 0.6667, 0.2623], ["H", 0.3333, 0.0, 0.2623], ["H", 0.1667, 0.1667, 0.2623], ["H", 0.3333, 0.5, 0.2623], ["H", 0.5, 0.8333, 0.2623], ["H", 0.5, 0.3333, 0.2623], ["H", 0.6667, 0.6667, 0.2623], ["H", 0.8333, 0.0, 0.2623], ["H", 0.6667, 0.1667, 0.2623], ["H", 0.8333, 0.5, 0.2623], ["H", 0.0, 0.8333, 0.2623], ["H", 0.0, 0.3333, 0.2623], ["O", 0.4954, 0.9981, 0.648], ["Mg", 0.5072, 0.3425, 0.6712], ["Mg", 0.382, 0.2434, 0.8893], ["Mg", 0.8759, 0.8609, 0.8327], ["O", 0.8163, 0.8461, 0.6963], ["O", 0.0007, 0.1545, 0.9155], ["O", 0.7576, 0.6922, 0.8606], ["O", 0.541, 0.4084, 0.8615], ["Be", 0.0055, 0.0213, 0.8996], ["Be", 0.2066, 0.1409, 0.7158], ["O", 0.0171, 0.5143, 0.6484], ["O", 0.0069, 0.4973, 0.9617], ["O", 0.7291, 0.9375, 0.8468], ["O", 0.3576, 0.8596, 0.9167], ["Mg", 0.5289, 0.367, 0.9399], ["Be", 0.4, 0.4053, 0.7271], ["O", 0.6929, 0.2281, 0.8516], ["O", 0.6673, 0.5086, 0.6971], ["O", 0.1775, 0.3422, 0.9644], ["Mg", 0.2999, 0.483, 0.7883], ["O", 0.1324, 0.1573, 0.7439], ["O", 0.6721, 0.3425, 0.9642], ["Mg", 0.7794, 0.1472, 0.7393], ["O", 0.5041, 0.6363, 0.7986], ["Mg", 0.3423, 0.018, 0.6728], ["Mg", 0.2996, 0.9462, 0.83], ["Mg", 0.3332, 0.5185, 0.8921], ["O", 0.1283, 0.8235, 0.8603], ["O", 0.4959, 0.5065, 0.9648], ["Be", 0.3367, 0.4694, 0.9512], ["O", 0.7502, 0.9448, 0.7499], ["O", 0.2893, 0.0019, 0.7498], ["Be", 0.9909, 0.4095, 0.7779], ["O", 0.1724, 0.03, 0.9094], ["Mg", 0.9948, 0.3136, 0.9385], ["O", 0.3369, 0.3768, 0.9188], ["Be", 0.1609, 0.9921, 0.8709], ["O", 0.4251, 0.8685, 0.8475], ["O", 0.3417, 0.4954, 0.7433], ["O", 0.845, 0.6751, 0.9651], ["O", 0.6768, 0.8306, 0.9627], ["Mg", 0.8178, 0.0006, 0.6671], ["O", 0.2996, 0.2998, 0.701], ["O", 0.34, 0.1775, 0.9629], ["Mg", 0.3256, 0.6586, 0.7204], ["O", 0.9722, 0.3319, 0.7456], ["Be", 0.8409, 0.3162, 0.8338], ["Mg", 0.8169, 0.6837, 0.7189], ["O", 0.194, 0.7953, 0.7971], ["Mg", 0.6837, 0.3522, 0.8844], ["O", 0.6521, 0.9823, 0.91], ["Mg", 0.9355, 0.1208, 0.8442], ["O", 0.8324, 0.6763, 0.6473], ["O", 0.6508, 0.8299, 0.647], ["O", 0.1484, 0.5373, 0.785], ["O", 0.5155, 0.0101, 0.9604], ["Be", 0.1453, 0.738, 0.6769], ["Mg", 0.9531, 0.0004, 0.7628], ["Be", 0.9145, 0.5136, 0.9342], ["O", 0.3427, 0.1766, 0.6464], ["O", 0.0146, 0.0048, 0.8645], ["Mg", 0.614, 0.0297, 0.8647], ["O", 0.8235, 0.1649, 0.6467], ["Mg", 0.1723, 0.1782, 0.9396], ["Mg", 0.1425, 0.8642, 0.7232], ["O", 0.1291, 0.4804, 0.6994], ["Mg", 0.3395, 0.0218, 0.9353], ["Mg", 0.3214, 0.1883, 0.7672], ["Be", 0.511, 0.9207, 0.9288], ["Be", 0.18, 0.9174, 0.7776], ["Be", 0.7022, 0.8907, 0.7144], ["O", 0.3107, 0.6501, 0.6489], ["O", 0.1585, 0.3506, 0.6473], ["O", 0.0014, 0.7035, 0.6963], ["Be", 0.6911, 0.297, 0.7863], ["O", 0.8308, 0.1678, 0.9631], ["O", 0.8638, 0.8603, 0.9138], ["O", 0.9983, 0.0196, 0.6468], ["O", 0.161, 0.8377, 0.6482], ["O", 0.7078, 0.035, 0.7001], ["Be", 0.9709, 0.4078, 0.714], ["O", 0.6714, 0.3375, 0.6475], ["O", 0.5162, 0.6555, 0.8766], ["O", 0.2899, 0.8173, 0.6967], ["O", 0.5064, 0.1622, 0.6984], ["O", 0.1869, 0.5696, 0.8955], ["O", 0.7362, 0.6564, 0.7579], ["Be", 0.61, 0.5659, 0.8784], ["Mg", 0.643, 0.6653, 0.6731], ["Mg", 0.9169, 0.6934, 0.8835], ["O", 0.8517, 0.3564, 0.798], ["O", 0.9742, 0.3131, 0.8473], ["O", 0.0101, 0.0054, 0.9642], ["Mg", 0.4303, 0.2756, 0.8285], ["Mg", 0.2746, 0.7741, 0.8789], ["O", 0.8547, 0.3674, 0.9148], ["Mg", 0.0086, 0.8345, 0.9412], ["O", 0.537, 0.7477, 0.7071], ["Mg", 0.6807, 0.1789, 0.6744], ["O", 0.638, 0.1949, 0.7575], ["O", 0.8913, 0.5249, 0.8558], ["Mg", 0.9859, 0.8554, 0.6705], ["O", 0.6081, 0.3702, 0.802], ["Mg", 0.1928, 0.6834, 0.9369], ["Mg", 0.696, 0.6767, 0.9411], ["O", 0.3254, 0.6259, 0.961], ["Mg", 0.4776, 0.8259, 0.6709], ["O", 0.1611, 0.0173, 0.6938], ["O", 0.002, 0.6632, 0.9191], ["Mg", 0.9928, 0.4427, 0.8791], ["Mg", 0.1516, 0.3435, 0.7287], ["Mg", 0.4648, 0.0176, 0.736], ["O", 0.9858, 0.0544, 0.8062], ["Mg", 0.7108, 0.8352, 0.8847], ["O", 0.2311, 0.0478, 0.8009], ["Be", 0.1509, 0.4897, 0.6628], ["O", 0.8199, 0.3587, 0.7027], ["O", 0.5195, 0.2095, 0.9129], ["O", 0.4811, 0.3535, 0.7467], ["Mg", 0.0339, 0.6744, 0.8255], ["Mg", 0.7299, 0.527, 0.8327], ["O", 0.282, 0.2999, 0.8034], ["O", 0.6622, 0.5315, 0.9103], ["Mg", 0.8275, 0.0014, 0.9394], ["O", 0.3149, 0.1101, 0.8564], ["Be", 0.1539, 0.1358, 0.8076], ["Be", 0.8763, 0.7263, 0.7758], ["Mg", 0.5286, 0.7564, 0.836], ["Mg", 0.8389, 0.5094, 0.6718], ["Mg", 0.1829, 0.1921, 0.6642], ["Be", 0.2483, 0.7083, 0.7793], ["O", 0.3822, 0.782, 0.7577], ["O", 0.5042, 0.5005, 0.6473], ["O", 0.181, 0.8451, 0.963], ["O", 0.0139, 0.8437, 0.7591], ["Mg", 0.5725, 0.5033, 0.7775], ["Mg", 0.6337, 0.3319, 0.7244], ["Mg", 0.5629, 0.7627, 0.7612], ["Mg", 0.6796, 0.1964, 0.9376], ["O", 0.8786, 0.7012, 0.8089]]}, "structure_after_r2scan": {"lattice_angstrom": [[9.228, 5.328, 0.0], [-9.228, 5.328, 0.0], [0.0, 0.0, 44.889]], "sites_fractional": [["Si", 0.0006, 0.5032, 0.6113], ["Si", 0.1639, 0.8334, 0.6108], ["Si", 0.9971, 0.0038, 0.6096], ["Si", 0.1635, 0.3384, 0.6104], ["Si", 0.3272, 0.6628, 0.6116], ["Si", 0.3356, 0.1694, 0.6096], ["Si", 0.4979, 0.5, 0.6111], ["Si", 0.6606, 0.8313, 0.6101], ["Si", 0.4982, 0.9999, 0.611], ["Si", 0.6664, 0.3342, 0.6108], ["Si", 0.8301, 0.6686, 0.6108], ["Si", 0.8302, 0.1684, 0.6107], ["C", 0.1651, 0.6683, 0.5968], ["C", 0.3313, 0.9999, 0.597], ["C", 0.1664, 0.1704, 0.5972], ["C", 0.3319, 0.5008, 0.5967], ["C", 0.4946, 0.8316, 0.5971], ["C", 0.5006, 0.3351, 0.5964], ["C", 0.6641, 0.6671, 0.5965], ["C", 0.8294, 0.0001, 0.5965], ["C", 0.6636, 0.1668, 0.5966], ["C", 0.8333, 0.5023, 0.5974], ["C", 0.9986, 0.8359, 0.597], ["C", 0.997, 0.3354, 0.5966], ["Si", 0.1665, 0.6669, 0.5547], ["Si", 0.3331, 0.9997, 0.5546], ["Si", 0.1668, 0.1677, 0.5546], ["Si", 0.3332, 0.5003, 0.5547], ["Si", 0.4985, 0.8326, 0.5548], ["Si", 0.5004, 0.3338, 0.5545], ["Si", 0.6661, 0.6665, 0.5545], ["Si", 0.8323, 0.9997, 0.5545], ["Si", 0.6659, 0.1666, 0.5546], ["Si", 0.8335, 0.5002, 0.5549], ["Si", 0.9997, 0.8336, 0.5546], ["Si", 0.9993, 0.3339, 0.5546], ["C", 0.1667, 0.5, 0.5405], ["C", 0.3333, 0.8333, 0.5405], ["C", 0.1667, 1.0, 0.5405], ["C", 0.3333, 0.3333, 0.5405], ["C", 0.5, 0.6667, 0.5405], ["C", 0.5, 0.1667, 0.5405], ["C", 0.6667, 0.5, 0.5405], ["C", 0.8333, 0.8333, 0.5405], ["C", 0.6667, 1.0, 0.5405], ["C", 0.8333, 0.3333, 0.5405], ["C", 0.0, 0.6667, 0.5405], ["C", 0.0, 0.1667, 0.5405], ["Si", 0.1667, 0.5, 0.4983], ["Si", 0.3333, 0.8333, 0.4983], ["Si", 0.1667, 1.0, 0.4983], ["Si", 0.3333, 0.3333, 0.4983], ["Si", 0.5, 0.6667, 0.4983], ["Si", 0.5, 0.1667, 0.4983], ["Si", 0.6667, 0.5, 0.4983], ["Si", 0.8333, 0.8333, 0.4983], ["Si", 0.6667, 1.0, 0.4983], ["Si", 0.8333, 0.3333, 0.4983], ["Si", 0.0, 0.6667, 0.4983], ["Si", 0.0, 0.1667, 0.4983], ["C", 0.1667, 0.6667, 0.4843], ["C", 0.3333, 0.0, 0.4843], ["C", 0.1667, 0.1667, 0.4843], ["C", 0.3333, 0.5, 0.4843], ["C", 0.5, 0.8333, 0.4843], ["C", 0.5, 0.3333, 0.4843], ["C", 0.6667, 0.6667, 0.4843], ["C", 0.8333, 0.0, 0.4843], ["C", 0.6667, 0.1667, 0.4843], ["C", 0.8333, 0.5, 0.4843], ["C", 0.0, 0.8333, 0.4843], ["C", 0.0, 0.3333, 0.4843], ["Si", 0.1667, 0.6667, 0.4422], ["Si", 0.3333, 0.0, 0.4422], ["Si", 0.1667, 0.1667, 0.4422], ["Si", 0.3333, 0.5, 0.4422], ["Si", 0.5, 0.8333, 0.4422], ["Si", 0.5, 0.3333, 0.4422], ["Si", 0.6667, 0.6667, 0.4422], ["Si", 0.8333, 0.0, 0.4422], ["Si", 0.6667, 0.1667, 0.4422], ["Si", 0.8333, 0.5, 0.4422], ["Si", 0.0, 0.8333, 0.4422], ["Si", 0.0, 0.3333, 0.4422], ["C", 1.0, 0.5, 0.4283], ["C", 0.1667, 0.8333, 0.4283], ["C", 0.0, 0.0, 0.4283], ["C", 0.1667, 0.3333, 0.4283], ["C", 0.3333, 0.6667, 0.4283], ["C", 0.3333, 0.1667, 0.4283], ["C", 0.5, 0.5, 0.4283], ["C", 0.6667, 0.8333, 0.4283], ["C", 0.5, 1.0, 0.4283], ["C", 0.6667, 0.3333, 0.4283], ["C", 0.8333, 0.6667, 0.4283], ["C", 0.8333, 0.1667, 0.4283], ["Si", 1.0, 0.5, 0.3861], ["Si", 0.1667, 0.8333, 0.3861], ["Si", 0.0, 0.0, 0.3861], ["Si", 0.1667, 0.3333, 0.3861], ["Si", 0.3333, 0.6667, 0.3861], ["Si", 0.3333, 0.1667, 0.3861], ["Si", 0.5, 0.5, 0.3861], ["Si", 0.6667, 0.8333, 0.3861], ["Si", 0.5, 1.0, 0.3861], ["Si", 0.6667, 0.3333, 0.3861], ["Si", 0.8333, 0.6667, 0.3861], ["Si", 0.8333, 0.1667, 0.3861], ["C", 0.1667, 0.6667, 0.3721], ["C", 0.3333, 0.0, 0.3721], ["C", 0.1667, 0.1667, 0.3721], ["C", 0.3333, 0.5, 0.3721], ["C", 0.5, 0.8333, 0.3721], ["C", 0.5, 0.3333, 0.3721], ["C", 0.6667, 0.6667, 0.3721], ["C", 0.8333, 0.0, 0.3721], ["C", 0.6667, 0.1667, 0.3721], ["C", 0.8333, 0.5, 0.3721], ["C", 0.0, 0.8333, 0.3721], ["C", 0.0, 0.3333, 0.3721], ["H", 0.1667, 0.6667, 0.3482], ["H", 0.3333, 0.0, 0.3482], ["H", 0.1667, 0.1667, 0.3482], ["H", 0.3333, 0.5, 0.3482], ["H", 0.5, 0.8333, 0.3482], ["H", 0.5, 0.3333, 0.3482], ["H", 0.6667, 0.6667, 0.3482], ["H", 0.8333, 0.0, 0.3482], ["H", 0.6667, 0.1667, 0.3482], ["H", 0.8333, 0.5, 0.3482], ["H", 0.0, 0.8333, 0.3482], ["H", 0.0, 0.3333, 0.3482], ["Si", 0.0015, 0.5, 0.999], ["Si", 0.1715, 0.8358, 0.9995], ["Si", 0.0029, 0.9999, 0.0005], ["Si", 0.168, 0.3326, 0.0016], ["Si", 0.3343, 0.659, 0.9979], ["Si", 0.3366, 0.1684, 0.9997], ["Si", 0.5025, 0.5009, 0.0019], ["Si", 0.669, 0.8315, 0.9989], ["Si", 0.504, 0.9999, 0.9979], ["Si", 0.6699, 0.3354, 0.0002], ["Si", 0.8377, 0.6675, 0.0009], ["Si", 0.8332, 0.1655, 0.0], ["C", 0.1699, 0.6662, 0.0123], ["C", 0.3385, 0.0017, 0.013], ["C", 0.1692, 0.1668, 0.0143], ["C", 0.3346, 0.4985, 0.0149], ["C", 0.5, 0.8308, 0.0118], ["C", 0.5024, 0.3339, 0.0142], ["C", 0.6695, 0.667, 0.0144], ["C", 0.8345, 0.9995, 0.0136], ["C", 0.6675, 0.1659, 0.0135], ["C", 0.837, 0.5003, 0.0141], ["C", 0.0046, 0.8344, 0.0144], ["C", 0.0006, 0.3332, 0.0135], ["Si", 0.1673, 0.6665, 0.0553], ["Si", 0.3345, 0.0004, 0.0555], ["Si", 0.1672, 0.1665, 0.0562], ["Si", 0.3335, 0.5001, 0.0565], ["Si", 0.4995, 0.8327, 0.0551], ["Si", 0.5002, 0.3331, 0.0562], ["Si", 0.6672, 0.6669, 0.0562], ["Si", 0.8332, 0.9997, 0.0558], ["Si", 0.6663, 0.1661, 0.0557], ["Si", 0.8343, 0.5, 0.056], ["Si", 0.0009, 0.8335, 0.0561], ["Si", 0.9997, 0.3333, 0.0559], ["C", 0.1667, 0.5, 0.07], ["C", 0.3333, 0.8333, 0.07], ["C", 0.1667, 1.0, 0.07], ["C", 0.3333, 0.3333, 0.07], ["C", 0.5, 0.6667, 0.07], ["C", 0.5, 0.1667, 0.07], ["C", 0.6667, 0.5, 0.07], ["C", 0.8333, 0.8333, 0.07], ["C", 0.6667, 1.0, 0.07], ["C", 0.8333, 0.3333, 0.07], ["C", 0.0, 0.6667, 0.07], ["C", 0.0, 0.1667, 0.07], ["Si", 0.1667, 0.5, 0.1122], ["Si", 0.3333, 0.8333, 0.1122], ["Si", 0.1667, 1.0, 0.1122], ["Si", 0.3333, 0.3333, 0.1122], ["Si", 0.5, 0.6667, 0.1122], ["Si", 0.5, 0.1667, 0.1122], ["Si", 0.6667, 0.5, 0.1122], ["Si", 0.8333, 0.8333, 0.1122], ["Si", 0.6667, 1.0, 0.1122], ["Si", 0.8333, 0.3333, 0.1122], ["Si", 0.0, 0.6667, 0.1122], ["Si", 0.0, 0.1667, 0.1122], ["C", 0.1667, 0.6667, 0.1262], ["C", 0.3333, 0.0, 0.1262], ["C", 0.1667, 0.1667, 0.1262], ["C", 0.3333, 0.5, 0.1262], ["C", 0.5, 0.8333, 0.1262], ["C", 0.5, 0.3333, 0.1262], ["C", 0.6667, 0.6667, 0.1262], ["C", 0.8333, 0.0, 0.1262], ["C", 0.6667, 0.1667, 0.1262], ["C", 0.8333, 0.5, 0.1262], ["C", 0.0, 0.8333, 0.1262], ["C", 0.0, 0.3333, 0.1262], ["Si", 0.1667, 0.6667, 0.1683], ["Si", 0.3333, 0.0, 0.1683], ["Si", 0.1667, 0.1667, 0.1683], ["Si", 0.3333, 0.5, 0.1683], ["Si", 0.5, 0.8333, 0.1683], ["Si", 0.5, 0.3333, 0.1683], ["Si", 0.6667, 0.6667, 0.1683], ["Si", 0.8333, 0.0, 0.1683], ["Si", 0.6667, 0.1667, 0.1683], ["Si", 0.8333, 0.5, 0.1683], ["Si", 0.0, 0.8333, 0.1683], ["Si", 0.0, 0.3333, 0.1683], ["C", 1.0, 0.5, 0.1822], ["C", 0.1667, 0.8333, 0.1822], ["C", 0.0, 0.0, 0.1822], ["C", 0.1667, 0.3333, 0.1822], ["C", 0.3333, 0.6667, 0.1822], ["C", 0.3333, 0.1667, 0.1822], ["C", 0.5, 0.5, 0.1822], ["C", 0.6667, 0.8333, 0.1822], ["C", 0.5, 1.0, 0.1822], ["C", 0.6667, 0.3333, 0.1822], ["C", 0.8333, 0.6667, 0.1822], ["C", 0.8333, 0.1667, 0.1822], ["Si", 1.0, 0.5, 0.2244], ["Si", 0.1667, 0.8333, 0.2244], ["Si", 0.0, 0.0, 0.2244], ["Si", 0.1667, 0.3333, 0.2244], ["Si", 0.3333, 0.6667, 0.2244], ["Si", 0.3333, 0.1667, 0.2244], ["Si", 0.5, 0.5, 0.2244], ["Si", 0.6667, 0.8333, 0.2244], ["Si", 0.5, 1.0, 0.2244], ["Si", 0.6667, 0.3333, 0.2244], ["Si", 0.8333, 0.6667, 0.2244], ["Si", 0.8333, 0.1667, 0.2244], ["C", 0.1667, 0.6667, 0.2384], ["C", 0.3333, 0.0, 0.2384], ["C", 0.1667, 0.1667, 0.2384], ["C", 0.3333, 0.5, 0.2384], ["C", 0.5, 0.8333, 0.2384], ["C", 0.5, 0.3333, 0.2384], ["C", 0.6667, 0.6667, 0.2384], ["C", 0.8333, 0.0, 0.2384], ["C", 0.6667, 0.1667, 0.2384], ["C", 0.8333, 0.5, 0.2384], ["C", 0.0, 0.8333, 0.2384], ["C", 0.0, 0.3333, 0.2384], ["H", 0.1667, 0.6667, 0.2623], ["H", 0.3333, 0.0, 0.2623], ["H", 0.1667, 0.1667, 0.2623], ["H", 0.3333, 0.5, 0.2623], ["H", 0.5, 0.8333, 0.2623], ["H", 0.5, 0.3333, 0.2623], ["H", 0.6667, 0.6667, 0.2623], ["H", 0.8333, 0.0, 0.2623], ["H", 0.6667, 0.1667, 0.2623], ["H", 0.8333, 0.5, 0.2623], ["H", 0.0, 0.8333, 0.2623], ["H", 0.0, 0.3333, 0.2623], ["O", 0.4945, 0.9952, 0.6479], ["Mg", 0.5059, 0.3398, 0.6708], ["Mg", 0.3798, 0.2381, 0.8895], ["Mg", 0.8774, 0.8544, 0.8328], ["O", 0.8147, 0.8425, 0.6962], ["O", 0.9998, 0.1529, 0.9153], ["O", 0.7598, 0.6867, 0.8612], ["O", 0.5413, 0.4044, 0.8615], ["Be", 0.0043, 0.0192, 0.8996], ["Be", 0.2054, 0.1364, 0.7157], ["O", 0.017, 0.5128, 0.6484], ["O", 0.0053, 0.4955, 0.9616], ["O", 0.7269, 0.9317, 0.8466], ["O", 0.3555, 0.8552, 0.9168], ["Mg", 0.5251, 0.3619, 0.9403], ["Be", 0.3999, 0.4007, 0.727], ["O", 0.6905, 0.2226, 0.8515], ["O", 0.6653, 0.5051, 0.6971], ["O", 0.176, 0.3395, 0.9644], ["Mg", 0.2973, 0.4765, 0.7883], ["O", 0.1305, 0.1514, 0.7438], ["O", 0.6699, 0.3395, 0.9642], ["Mg", 0.7774, 0.1412, 0.7396], ["O", 0.5015, 0.6305, 0.7986], ["Mg", 0.3405, 0.0141, 0.6722], ["Mg", 0.2956, 0.9401, 0.8299], ["Mg", 0.3337, 0.5155, 0.8925], ["O", 0.126, 0.819, 0.8598], ["O", 0.4934, 0.5031, 0.9648], ["Be", 0.335, 0.4665, 0.9517], ["O", 0.7474, 0.9386, 0.7499], ["O", 0.2882, 0.9955, 0.7495], ["Be", 0.9885, 0.4025, 0.7779], ["O", 0.1711, 0.0267, 0.9093], ["Mg", 0.9947, 0.3122, 0.9389], ["O", 0.3346, 0.3727, 0.9189], ["Be", 0.1594, 0.9888, 0.8709], ["O", 0.4225, 0.8629, 0.8475], ["O", 0.3411, 0.4906, 0.7432], ["O", 0.8431, 0.6727, 0.9649], ["O", 0.6755, 0.8283, 0.9626], ["Mg", 0.816, 0.9974, 0.667], ["O", 0.2989, 0.2951, 0.7011], ["O", 0.3382, 0.175, 0.9629], ["Mg", 0.3238, 0.6532, 0.7198], ["O", 0.9711, 0.3268, 0.7456], ["Be", 0.8384, 0.3111, 0.8338], ["Mg", 0.8154, 0.6804, 0.7189], ["O", 0.1931, 0.7893, 0.7967], ["Mg", 0.6814, 0.3462, 0.8846], ["O", 0.6494, 0.9784, 0.9101], ["Mg", 0.931, 0.1133, 0.8433], ["O", 0.8305, 0.6737, 0.6473], ["O", 0.6497, 0.8271, 0.6469], ["O", 0.1454, 0.531, 0.785], ["O", 0.5131, 0.0076, 0.9605], ["Be", 0.1431, 0.7336, 0.6761], ["Mg", 0.9508, 0.993, 0.7625], ["Be", 0.9132, 0.5109, 0.9341], ["O", 0.3413, 0.1739, 0.6464], ["O", 0.0138, 0.0015, 0.8645], ["Mg", 0.6116, 0.0243, 0.865], ["O", 0.8221, 0.1616, 0.6466], ["Mg", 0.1705, 0.1751, 0.9399], ["Mg", 0.1424, 0.8585, 0.7228], ["O", 0.1272, 0.4743, 0.6992], ["Mg", 0.338, 0.0178, 0.9359], ["Mg", 0.3202, 0.1816, 0.7671], ["Be", 0.5089, 0.9172, 0.9292], ["Be", 0.1788, 0.9104, 0.7772], ["Be", 0.7009, 0.8872, 0.7142], ["O", 0.3097, 0.647, 0.6485], ["O", 0.1579, 0.3473, 0.6473], ["O", 0.9998, 0.6988, 0.696], ["Be", 0.6887, 0.2908, 0.7864], ["O", 0.8303, 0.1659, 0.9631], ["O", 0.8628, 0.859, 0.9138], ["O", 0.9968, 0.016, 0.6467], ["O", 0.1595, 0.8358, 0.648], ["O", 0.7092, 0.0332, 0.7002], ["Be", 0.9692, 0.4021, 0.7139], ["O", 0.6705, 0.3352, 0.6475], ["O", 0.5162, 0.6504, 0.8765], ["O", 0.2873, 0.8117, 0.6961], ["O", 0.5047, 0.1572, 0.6982], ["O", 0.1855, 0.5643, 0.8953], ["O", 0.7334, 0.6517, 0.7579], ["Be", 0.6108, 0.5612, 0.8787], ["Mg", 0.6429, 0.6622, 0.6725], ["Mg", 0.9243, 0.6904, 0.8823], ["O", 0.8494, 0.3507, 0.798], ["O", 0.9711, 0.3057, 0.8469], ["O", 0.0089, 0.0034, 0.9642], ["Mg", 0.4291, 0.2719, 0.8286], ["Mg", 0.2726, 0.7699, 0.879], ["O", 0.8529, 0.3645, 0.9147], ["Mg", 0.0061, 0.8312, 0.9412], ["O", 0.5357, 0.7457, 0.707], ["Mg", 0.6798, 0.1758, 0.674], ["O", 0.6357, 0.1893, 0.7577], ["O", 0.8927, 0.5182, 0.8552], ["Mg", 0.9846, 0.8518, 0.6702], ["O", 0.6063, 0.3644, 0.802], ["Mg", 0.1912, 0.6801, 0.9374], ["Mg", 0.6928, 0.6724, 0.9413], ["O", 0.3238, 0.6236, 0.9612], ["Mg", 0.4747, 0.8211, 0.6703], ["O", 0.1595, 0.0125, 0.6938], ["O", 0.001, 0.6603, 0.9188], ["Mg", 0.9914, 0.4342, 0.8789], ["Mg", 0.151, 0.3384, 0.7286], ["Mg", 0.4636, 0.0124, 0.7354], ["O", 0.9837, 0.046, 0.8059], ["Mg", 0.7106, 0.8303, 0.8846], ["O", 0.2283, 0.0404, 0.8005], ["Be", 0.1491, 0.485, 0.6625], ["O", 0.8191, 0.3564, 0.7027], ["O", 0.517, 0.2043, 0.9131], ["O", 0.4792, 0.3475, 0.7467], ["Mg", 0.0323, 0.6644, 0.8244], ["Mg", 0.7288, 0.5205, 0.833], ["O", 0.2793, 0.2933, 0.8035], ["O", 0.6569, 0.5251, 0.9109], ["Mg", 0.8266, 0.9988, 0.9396], ["O", 0.3122, 0.1062, 0.8562], ["Be", 0.1519, 0.1283, 0.8075], ["Be", 0.8743, 0.7193, 0.7756], ["Mg", 0.5277, 0.7518, 0.8358], ["Mg", 0.8377, 0.5064, 0.6716], ["Mg", 0.1814, 0.1887, 0.6641], ["Be", 0.2468, 0.7019, 0.779], ["O", 0.3785, 0.7738, 0.7572], ["O", 0.5031, 0.4978, 0.6472], ["O", 0.1789, 0.8428, 0.9629], ["O", 0.0118, 0.8354, 0.7587], ["Mg", 0.5705, 0.4974, 0.7776], ["Mg", 0.6316, 0.3265, 0.7242], ["Mg", 0.5586, 0.7537, 0.7601], ["Mg", 0.678, 0.1932, 0.9381], ["O", 0.8767, 0.6935, 0.8087]]}, "definitions": "The barrier for holes is the channel's valence edge less the insulator's, and that for electrons is the insulator's conduction edge less the channel's. By our own rule, the glass's valence edge passes over one filled level for every 20 anions, which in oxides usually puts it 0.2 to 0.7 eV under the highest, and with nitrogen can put it further. Its conduction edge passes over up to as many empty levels that are spread over fewer than ten atoms.", "run_times": ["r²SCAN and HSE06 on the channel's crystal (8 atoms): 8 s on 16 vCPUs (Intel Xeon).", "melt, quench and vibrations of the glass with PET-MAD, 6 runs (140 atoms): 1,816 to 5,240 s each on 4 vCPUs (AMD EPYC, Intel Xeon).", "r²SCAN relaxation of the glass in the DFT code, 6 runs (140 atoms): 173 to 536 s each on 16 vCPUs (AMD EPYC, Intel Xeon).", "levels of the glass in the DFT code, once with HSE06 and twice with dielectric-dependent PBE0, 6 runs (140 atoms): 288 to 560 s each on 16 vCPUs (AMD EPYC, Intel Xeon).", "melt and quench of the insulator on the channel with PET-MAD, 10 runs (308 atoms): 666 to 1,912 s each on 16 vCPUs (AMD EPYC, Intel Xeon).", "r²SCAN relaxation of the stack in the DFT code, 10 runs (404 atoms): 232 to 418 s each on 16 vCPUs (Intel Xeon)."]}